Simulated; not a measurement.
{"step": "Co(cyclo[C(CHCH3)CHCHCHCH])(EtCp)* → Co(EtCp)* + cyclo[C(CHCH3)CHCHCHCH]*", "abbreviations": {"EtCp": "ethylcyclopentadienyl, C7H9"}, "face": "Co(0001)", "about": "Part of a network of reactions for the thermal atomic layer deposition of Co on itself. The slab was cut from the crystal at rev-vdW-DF2's lattice (a = 2.478, c = 4.003 Å), and is 6.0 Å thick, with its lowest 50% of atoms held. It's a magnet in rev-vdW-DF2, with up to 1.7 μB on an atom, and the learned potentials that proposed its structures take no spin. In rev-vdW-DF2's tests of this slab with Cl, CO and an adatom, a finer k-mesh than the energies' moved an energy of adsorption by up to 0.02 eV (1.2%), a wider cell (where the site was the same) by 0.01 eV (0.7%), and more held layers by 0.02 eV (0.9%), where the percentages are of those energies' mean size. r²SCAN+rVV10 makes the clean slab a stronger magnet than rev-vdW-DF2 does (1.80 μB an atom against 1.67), and can stand apart on it: counted from CH₄ and H₂, it puts a C atom 0.67 eV higher, against at most 0.13 on the pure metals without spin.", "method": "Plane-wave PAW DFT in our DFT code. rev-vdW-DF2 made the structures and vibrations, from starts that learned potentials proposed, and r²SCAN+rVV10, optB88-vdW and RPBE are single points on those structures. optB88-vdW is close kin to rev-vdW-DF2, so their agreement shows little, and RPBE has no dispersion, so it binds large fragments too weakly. A star marks what is adsorbed. Each fragment is alone in its cell on a clean face, where a film that grows is crowded and rough. Energies are electronic, with no zero-point energy unless they say so. The slab is Co100, with its lowest 50 atoms held, in a cell of 1.33 nm² by 22.5 Å, with a dipole correction. Its k-mesh is 2×2 shifted for structures and 2×2 shifted for energies, which are extrapolated from a Gaussian smearing of 0.2 eV. Each energy had a search for lower electronic states. rev-vdW-DF2's also tested for a magnet, and the other methods have spin only where it found one. Wavenumbers are with the slab held still, so by the reduced mass the stretch of a bond to one of its atoms is too low, by up to about half where that atom is much the lighter. Reactants and products are each at their lowest found, and apart, from runs that aren't among those timed here. Atoms count as bonded within 1.22 times the sum of their covalent radii plus 0.1 Å, and hollows of different stacking aren't told apart.", "search": "The learned potential PET-MAD began 32 scans, and refined the lowest, which it also tried at 24 other places. Another learned potential climbed from 32 copies of the lowest tops. DFT tried 2 of the lowest paths, and a lower one may exist. Moves between sites and conformers are taken to be faster than the step. One calculator jumped between all these structures, which is the likely cause of any warning on its trajectory's energy.", "known_errors": ["Against 15 barriers of small molecules on Ru, Rh, Ir and NiAl, derived from measurements (three are those of functionals that match molecular beams, one of them RPBE), the mean absolute error was 0.41 eV (46% of the mean size) in rev-vdW-DF2, 0.50 (55%) in r²SCAN+rVV10, 0.35 (39%) in optB88-vdW and 0.16 (18%) in RPBE. On average rev-vdW-DF2 put the 7 from the gas 0.56 eV (77%) too low, the 5 splittings on the surface 0.29 eV (31%) too low and the 3 recombinations 0.28 eV (22%) too high. In rev-vdW-DF2, 29 differences between them of over 0.2 eV (0.87 on average) were 58% off, and 86% had the right sign. So rev-vdW-DF2 missed our pass mark (0.2 eV and 25%, with differences under 50% off and 85% right in sign). RPBE met it. Trends between faces are barely tested. No measured case had a halogen, a precursor or a large ligand, or was on Mo or a silicide.", "In all 26 whole reactions that were checked against tabulated enthalpies (of metal halides, carbonyls and RuO₄), all four methods put the way from the gaseous precursor to the film too far uphill, by a mean 1.6 to 1.9 eV a molecule (47% to 57% of the mean size). Their spread doesn't show this error, and how it's shared among the steps is unknown.", "A random 162 steps were searched again on PET-MAD alone, about three times as hard and from another seed. In rev-vdW-DF2 its top was over 0.1 eV lower (about 14% of a typical barrier) in 24, and that much higher in 11. Only 10 of the lower ones were converged saddles that lead to the products, and those were at most 0.5 eV lower.", "As a test of the program alone, VASP made r²SCAN+rVV10 single points on the same structures for 1099 steps of smaller fragments without spin. Its barriers differed from our DFT code's by a mean 0.004 eV (0.6% of their mean size), and by at most 0.03."], "outcome": "The top is a saddle that was converged on DFT's forces, with a negative curvature along its mode. DFT relaxations from its two sides gave the structures before and after it. Those could stop at 0.05 eV/Å, so either may be a shelf and no true minimum.", "reaction_energy_eV": {"rev-vdW-DF2": -0.55, "r²SCAN+rVV10": -0.68, "optB88-vdW": -0.76, "RPBE": -1.5, "range": "0.95 eV, 109% of their mean size (0.21 eV without RPBE)", "signs": "agree"}, "in_rev-vdW-DF2": {"apart": {"Co(cyclo[C(CHCH3)CHCHCHCH])(EtCp)*": "Co to 4 Co; C to 1 Co (×10)", "Co(EtCp)*": "Co to 3 Co", "cyclo[C(CHCH3)CHCHCHCH]*": "C to 1 Co (×5)"}, "along_the_path": {"before": {"eV_against_the_top_on_the_structures_mesh": -0.81, "parting_Co1–C27_Å": 2.03, "bonded": "Co to 4 Co; C to 1 Co (×6); C to 2 Co (×3); H to 1 Co"}, "top": {"eV_against_the_top_on_the_structures_mesh": 0.0, "parting_Co1–C27_Å": 2.42, "bonded": "Co to 3 Co; C to 1 Co (×7); C to 2 Co (×2)"}, "after": {"eV_against_the_top_on_the_structures_mesh": -0.13, "parting_Co1–C27_Å": 3.4, "bonded": "Co to 3 Co; C to 1 Co (×8); C to 2 Co; H to 1 Co"}}, "at_the_top": {"bonds_to_the_slab_Å": {"Co1–Co(s)": [2.15, 2.3, 2.52], "C9–Co(s)": [2.02], "C10–Co(s)": [2.14], "C12–Co(s)": [2.12], "C14–Co(s)": [2.02], "C16–Co(s)": [2.24, 2.33], "C22–Co(s)": [2.1], "C24–Co(s)": [2.13], "C29–Co(s)": [2.12], "C31–Co(s)": [2.09, 2.22]}, "own_bonds_Å": {"C2–C6": 1.52, "C6–C9": 1.52, "C9–C10": 1.45, "Co1–C12": 2.11, "C10–C12": 1.49, "C12–C14": 1.49, "C9–C16": 1.47, "C14–C16": 1.45, "C18–C22": 1.51, "C22–C24": 1.44, "C24–C25": 1.44, "C25–C27": 1.4, "C27–C29": 1.46, "C24–C31": 1.48, "C29–C31": 1.46}, "bader_charge_e": -1.05, "bader_charges_e": {"Co1": 0.25, "C2": 0.02, "C6": 0.05, "C9": -0.11, "C10": -0.16, "C12": -0.22, "C14": -0.13, "C16": -0.19, "C18": 0.02, "C22": -0.14, "C24": -0.1, "C25": -0.06, "C27": -0.12, "C29": -0.13, "C31": -0.23}, "work_function_eV": {"clean": 5.22, "with_it": 3.77}, "d_band_centre_of_the_bonded_atoms_when_clean_eV": -1.39, "moment_of_the_cell_μB": {"clean": 165.6, "with_it": 164.15}, "largest_move_of_a_slab_atom_Å": 0.21}}, "notes": ["Whatever has over nine atoms other than H is in a wider cell than the rest. Each energy is taken against its own cell's clean slab."], "doubts": ["Some of these results are doubtful; see the notes after them."], "notes_on_the_results": {"doubts": ["Co(cyclo[C(CHCH3)CHCHCHCH])(EtCp)* changes the cell's moment by -2.6 μB in rev-vdW-DF2, but by +1.8 in r²SCAN+rVV10, so their magnetic states may differ.", "Co(cyclo[C(CHCH3)CHCHCHCH])(EtCp)* has a ring that lies on the slab, and holds its Co by only one carbon, so it's well on the way to splitting.", "The top changes the cell's moment by -1.4 μB in rev-vdW-DF2, but by +3.1 in r²SCAN+rVV10, so their magnetic states may differ."]}, "run_times": ["a search for a fragment's poses with the learned potential PET-MAD (132 atoms): 1,981 s on 16 vCPUs (Intel Xeon).", "a search for a step's saddles with the learned potential PET-MAD (132 atoms): 2,428 s on 16 vCPUs (AMD EPYC).", "rev-vdW-DF2 search for a saddle and its ends in our DFT code, with the learned potential PET-MAD choosing the steps, 2 runs (132 atoms): 3,328 to 13,830 s each on 16 vCPUs (Intel Xeon).", "rev-vdW-DF2 relaxation of a slab in our DFT code (100 atoms): 225 s on 16 vCPUs (AMD EPYC).", "rev-vdW-DF2 single point on a slab in our DFT code, with a search for lower electronic states, 3 runs (100 to 132 atoms): 259 to 360 s each on 16 vCPUs (AMD EPYC).", "r²SCAN+rVV10 single point on a slab in our DFT code, with a search for lower electronic states, 2 runs (100 to 132 atoms): 455 to 980 s each on 16 vCPUs (AMD EPYC).", "optB88-vdW single point on a slab in our DFT code, with a search for lower electronic states, 2 runs (100 to 132 atoms): 285 to 395 s each on 16 vCPUs (AMD EPYC, Intel Xeon).", "RPBE single point on a slab in our DFT code, with a search for lower electronic states, 2 runs (100 to 132 atoms): 281 to 924 s each on 16 vCPUs (AMD EPYC, Intel Xeon).", "searches for saddles and their ends with a learned potential, and not DFT (132 atoms): 28 s on one shared H100.", "rev-vdW-DF2 force constants of an adsorbate by finite differences in our DFT code, 6 runs (132 atoms): 3,043 to 5,401 s each on 16 vCPUs (Intel Xeon)."]}